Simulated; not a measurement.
{"formula": "Ba7Al4Sb9", "space_group": "Pmmn", "property": "Bader charges", "method": {"name": "r²SCAN+rVV10, with Bader's analysis of the density", "program": "our DFT code", "known_error": "In our tests on over 100 crystals, our DFT code's and VASP's mean charges of an element differed by 0.01 e in the median, and by about 0.3 e at most, in perchlorates, where our DFT code's match a calculation with all the electrons."}, "notes": ["Sites are numbered by element in the order of the structure's list, and are given only where an element's atoms differ by 0.05 e or more.", "A Bader charge is not an oxidation state: in a salt it's usually smaller, and in an alloy it also counts how the atoms share the space.", "Our own script averages the atoms' charges, and gives any maximum of the density on a bond between two like atoms of a non-metal or metalloid to those atoms.", "Electrons between the atoms, as in an electride, count as an atom's unless the density has a maximum there.", "The values leave out spin–orbit coupling."], "structure": {"origin_choice": 2, "cell": {"a": 10.854, "b": 18.137, "c": 7.178}, "sites": [["Ba", "2a", 0.25, 0.25, 0.0885], ["Ba", "4e", 0.25, 0.5366, 0.0441], ["Ba", "8g", 0.0233, 0.6257, 0.5475], ["Al", "4e", 0.25, 0.123, 0.7412], ["Al", "4f", 0.5728, 0.25, 0.9409], ["Sb", "2a", 0.25, 0.25, 0.5494], ["Sb", "2b", 0.25, 0.75, 0.3298], ["Sb", "2b", 0.25, 0.75, 0.7894], ["Sb", "4e", 0.25, 0.0085, 0.5193], ["Sb", "8g", 0.0411, 0.1187, 0.9531]], "relaxed_in": "r²SCAN+rVV10", "starting_structure": "a calculated one from the Materials Project"}, "values": {"mean_charges_e": {"Ba": 1.32, "Al": 1.59, "Sb": -1.74}, "charges_of_unlike_sites_e": {"Ba1": 1.24, "Ba2": 1.36, "Ba3": 1.33, "Sb1": -1.84, "Sb2": -1.5, "Sb3": -1.51, "Sb4": -1.84, "Sb5": -1.78}, "mean_basin_volumes_Å3": {"Ba": 30.3, "Al": 10.9, "Sb": 50.1}}, "ground_state": {"method": "r²SCAN+rVV10", "program": "our DFT code", "energy_above_hull_meV_per_atom": 0, "magnetic_order": "none"}, "run_times": {"this_property": ["Our DFT code, r²SCAN+rVV10 single point with Bader charges (40 atoms, 60 k-points): 77 s on 16 vCPUs (AMD EPYC)."]}}